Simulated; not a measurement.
{"formula": "K2AuNbSe4", "space_group": "Fddd", "property": "Mössbauer parameters", "of": {"nucleus": "197Au"}, "method": {"name": "r²SCAN+rVV10", "program": "dft", "known_error": "Those of linear gold(I) were 11 to 38% too small, and those of square-planar gold(III) up to 1.9 mm/s off, most of all where the measured one is near zero."}, "notes": ["Spin–orbit coupling is left out, which can move the gradients at and beside Au. In our tests it moved some heavy elements' by next to nothing, and Bi's in Bi₂Se₃ by over half.", "The remaining notes are on the crystal's structure and ground state.", "The gap in r²SCAN+rVV10 is typically 20 to 30% too narrow, by our tests."], "structure": {"origin_choice": 2, "cell": {"a": 5.932, "b": 13.475, "c": 23.444}, "sites": [["K", "16g", 0.125, 0.125, 0.4423], ["Au", "8a", 0.125, 0.125, 0.125], ["Nb", "8b", 0.125, 0.125, 0.625], ["Se", "32h", 0.0986, 0.2674, 0.9357]], "relaxed_in": "r²SCAN+rVV10", "starting_structure": "a calculated one from the Open Quantum Materials Database"}, "values": {"sites": {"Au": {"isomer_shift_mm_per_s": null, "quadrupole_splitting_mm_per_s": -1.41, "Vzz_1e21_V_per_m2": -13.3, "asymmetry": 0.12, "Vzz_axis": "along a"}}}, "ground_state": {"method": "r²SCAN+rVV10", "program": "dft", "energy_above_hull_meV_per_atom": 10, "magnetic_order": "none"}, "notes_on_the_results": {"notes": ["The parameters are for atoms at rest. Velocities are for the γ ray of 77.3 keV. The splitting has the sign of eQVzz, for the ground level's tabulated quadrupole moment Q of +547 mb (Stone, IAEA, INDC(NDS)-0833, 2021).", "At Au the isomer shift comes out as −1.05 mm/s.", "By Löwdin's projections in the DFT code, Au's d orbitals hold 9.70 electrons, and dxy + dx²−y² − (dxz + dyz)/2 − dz² is +0.05, with z along the axis of Vzz. These counts move charge from anions to cations, so they compare only between sites with like neighbours, and to about 0.03 electron. A positive imbalance makes Vzz more positive, but uneven p orbitals, which aren't counted, often outweigh it.", "The isomer shift is against a source in Pt, from the density at the nucleus by a straight line that is fitted to the measured shifts of 12 sites. It misses those by nearly a fifth of their range, so the shift isn't given as a value."]}, "run_times": {"this_property": ["r²SCAN+rVV10 single point with electric field gradients (16 atoms, 120 k-points): 21 s on 4 vCPUs (Intel Xeon).", "r²SCAN+rVV10 single point (16 atoms, 120 k-points): 20 s on 16 vCPUs (Intel Xeon).", "Together these used 6.7 vCPU-minutes."]}}